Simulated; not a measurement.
{"material": "Mo₂B on SiGe(110)", "family": "metallic compounds on silicon and germanium", "design": {"semiconductor": "SiGe", "face": "(110)", "contact": "Mo2B"}, "name": "Mo₂B on SiGe(110)", "semiconductor": "SiGe", "semiconductor_face": "(110)", "contact": "Mo2B", "contact_structure": "relaxed from COD 1511240", "contact_space_group": "I4/mcm", "spin": "none, so any magnetic order is left out", "terminating_element": null, "segregated_element": null, "method": "Periodic cells of alternating semiconductor and contact, each with two interfaces and its own orientation of the contact, which takes the strain. The learned potential PET-MAD chose each cell's endings and arrangement. Our DFT code then relaxed all but the semiconductor's middle in r²SCAN (PAW, 480 eV). A barrier joins r²SCAN's Fermi level to the bulk's HSE06 band edges through the electrostatic potential in that middle, with spin–orbit coupling in the valence edge. It and the interface energy are means of the cell's two interfaces. The interface energy is against the bulk semiconductor and the strained contact, whose strain energy is the learned potential's, at the chemical potentials given, which are in the middle of any range that is left free, and against the pure element for any added atoms. That with no reservoir has each cell at the potentials that favour it least, of those that the two crystals allow. A relaxation has settled once its forces are under 0.12 eV/Å and the next step promises under 0.03 eV, or once they are under 0.35 eV/Å and two steps have gained under 0.03 eV.", "check_against_measurements": {"summary": "This method failed its comparison with measurements on such contacts. Against published barriers of 12 compound contacts on Si and Ge, half of them sputtered nitrides and most with one reading, it was 0.30 eV off (root mean square). The difference between two contacts was 0.36 eV off, which is worse than the 0.26 eV of predicting none, and had the right sign in only 7 of 18 pairs that differ by 0.2 eV or more. Three of the nitrides, including the worst miss, had an amorphous layer at the interface, which the calculation lacks, but it fails without them too. SiGe and interface energies are unchecked. So these values are this method's, and aren't known to be a real contact's.", "properties": {}}, "notes": ["every interface is clean and at 0 K; the search lets the outer 3 to 4 Å of each crystal mix, which for a reactive metal can take up most or all of the contact, as that may be only 11 Å thick", "the search is short and can miss the lowest arrangement, and the barriers have no image lowering or band bending", "the k-mesh is shifted to leave out the zone's centre, so states at a band's very edge aren't sampled; a negative barrier means that the Fermi level lies in the band, and its size is rough", "VASP supplied the band edges' small steps from the k-mesh to the true extrema, and the spin–orbit shift", "SiGe is an ordered crystal, which stands for the alloy with equal parts"], "electron_barrier_eV": 0.65, "hole_barrier_eV": 0.39, "hse06_band_gap_eV": 1.03, "interface_energy_J_per_m2": 1.34, "interface_energy_with_no_reservoir_J_per_m2": 1.58, "values_are": "means over the cells", "cells_without_a_result": 0, "barrier_standard_error_eV": 0.08, "barrier_standard_error_is": "from the 0.14 eV by which such a contact's cells usually scatter", "chemical_potentials_against_the_elements_eV": {"Si": 0.01, "Ge": 0.01, "Mo": -0.24, "B": -0.5}, "cells": [{"contact_face": "(100)", "contact_strains_percent": [3.1, 0.1], "area_angstrom2": 108.7, "formula": "B32Ge75Mo80Si79", "electron_barrier_eV": 0.65, "hole_barrier_eV": 0.38, "interface_energy_J_per_m2": 1.3, "k_mesh": [6, 2, 1], "largest_force_eV_per_angstrom": 0.069, "relaxation_settled": true, "thickest_mixed_layer_angstrom": 0.0, "contact_atoms": 112, "contact_atoms_over_3.6_angstrom_from_the_semiconductors": 80, "structure_from_the_learned_potential": {"lattice_angstrom": [[0.0, 5.545, 0.0], [-19.603, 0.0, 0.0], [8.241, -2.567, 42.791]], "species": ["Mo", "Mo", "Mo", "Mo", "Mo", "Mo", "Mo", "Mo", "B", "B", "B", "B", "B", "B", "B", "B", "Mo", "Mo", "Mo", "Mo", "Mo", "Mo", "Mo", "Mo", "Mo", "Mo", "Mo", "Mo", "Mo", "Mo", "Mo", "Mo", "Si", "Si", "Si", "Si", "Si", "Si", "Si", "Ge", "Ge", "Ge", "Ge", "Ge", "Ge", "Ge", "Si", "Ge", "Ge", "Si", "Si", "Ge", "Si", "Si", "Si", "Si", "Ge", "Si", "Si", "Ge", "Ge", "Ge", "Si", "Ge", "Ge", "Ge", "Si", "Si", "Ge", "Ge", "Si", "Ge", "Si", "Si", "Si", "Si", "Si", "Si", "Si", "Ge", "Ge", "Ge", "Ge", "Ge", "Si", "Si", "Si", "Si", "Si", "Ge", "Ge", "Ge", "Ge", "Ge", "Si", "Si", "Si", "Si", "Si", "Ge", "Ge", "Ge", "Ge", "Ge", "Si", "Si", "Si", "Si", "Si", "Ge", "Ge", "Ge", "Ge", "Ge", "Si", "Si", "Si", "Si", "Si", "Ge", "Ge", "Ge", "Ge", "Ge", "Si", "Si", "Si", "Si", "Si", "Ge", "Ge", "Ge", "Ge", "Ge", "Si", "Si", "Si", "Si", "Si", "Ge", "Ge", "Ge", "Ge", "Ge", "Si", "Ge", "Si", "Ge", "Si", "Si", "Ge", "Ge", "Ge", "Si", "Ge", "Ge", "Si", "Si", "Ge", "Ge", "Si", "Si", "Si", "Ge", "Si", "Si", "Ge", "Ge", "Si", "Si", "Ge", "Ge", "Ge", "Si", "Ge", "Ge", "Ge", "Ge", "Si", "Si", "Si", "Si", "Si", "Ge", "Si", "Si", "Mo", "Mo", "Mo", "Mo", "Mo", "Mo", "Mo", "Mo", "Mo", "Mo", "Mo", "Mo", "Mo", "Mo", "Mo", "Mo", "B", "B", "B", "B", "B", "B", "B", "B", "Mo", "Mo", "Mo", "Mo", "Mo", "Mo", "Mo", "Mo", "Mo", "Mo", "Mo", "Mo", "Mo", "Mo", "Mo", "Mo", "B", "B", "B", "B", "B", "B", "B", "B", "Mo", "Mo", "Mo", "Mo", "Mo", "Mo", "Mo", "Mo", "Mo", "Mo", "Mo", "Mo", "Mo", "Mo", "Mo", "Mo", "B", "B", "B", "B", "B", "B", "B", "B", "Mo", "Mo", "Mo", "Mo", "Mo", "Mo", "Mo", "Mo"], "cartesian_positions_angstrom": [[-16.079, 0.456, -18.33], [-11.185, 0.444, -18.367], [-18.539, 4.101, -18.261], [-13.625, 4.108, -18.285], [-1.415, 0.432, -18.282], [-8.752, 4.076, -18.304], [-6.314, 0.425, -18.324], [-3.859, 4.099, -18.228], [-0.364, 2.324, -17.365], [-7.348, 2.3, -17.413], [-15.071, 2.338, -17.38], [-12.166, 2.347, -17.406], [-10.231, 2.32, -17.414], [-17.048, 2.336, -17.356], [-5.308, 2.304, -17.314], [-2.428, 2.306, -17.28], [-13.627, 0.578, -16.574], [-18.484, 0.56, -16.538], [-3.874, 0.519, -16.48], [-8.829, 0.499, -16.497], [-1.372, 4.198, -16.39], [-16.028, 4.239, -16.428], [-11.179, 4.253, -16.444], [-6.344, 4.194, -16.425], [-8.798, 3.234, -15.787], [-18.492, 3.246, -15.71], [-13.593, 3.238, -15.713], [-3.877, 3.148, -15.56], [-1.251, 1.369, -15.485], [-6.461, 1.379, -15.513], [-16.007, 1.419, -15.499], [-11.222, 1.445, -15.523], [-2.671, 5.046, -14.339], [-17.253, 4.96, -14.358], [-5.14, 5.023, -14.314], [-7.718, 4.894, -14.245], [-14.8, 4.881, -14.218], [-12.202, 4.905, -14.223], [-0.12, 4.88, -14.17], [-8.984, 1.503, -13.95], [-13.572, 1.484, -13.868], [-18.387, 1.545, -13.842], [-2.649, 1.933, -13.476], [-5.099, 1.924, -13.483], [-15.656, 4.017, -11.964], [-11.718, 4.006, -11.962], [-9.671, 2.676, -11.914], [-7.786, 4.177, -11.858], [-0.064, 4.185, -11.786], [-17.743, 2.728, -11.807], [-13.683, 2.618, -11.749], [-3.93, 4.517, -11.695], [-2.084, 2.992, -11.463], [-5.765, 2.983, -11.494], [-11.707, 5.428, -9.965], [-15.689, 5.439, -9.962], [-9.799, 1.367, -9.888], [-7.829, 0.025, -9.876], [-0.009, 0.047, -9.838], [-17.615, 1.356, -9.845], [-13.695, 1.234, -9.836], [-1.95, 1.457, -9.661], [-3.926, 0.144, -9.656], [-5.902, 1.456, -9.682], [-15.663, 4.12, -7.925], [-11.753, 4.121, -7.924], [-13.709, 2.705, -7.903], [-9.8, 2.744, -7.897], [-19.566, 4.184, -7.864], [-7.868, 4.188, -7.879], [-17.625, 2.748, -7.875], [-3.922, 4.18, -7.788], [-1.934, 2.833, -7.744], [-5.909, 2.826, -7.755], [-11.765, -0.031, -5.928], [-7.868, 0.002, -5.891], [-3.922, 0.029, -5.852], [0.03, 0.005, -5.885], [-15.667, -0.03, -5.929], [-13.714, 1.375, -5.897], [-9.818, 1.39, -5.901], [-5.901, 1.385, -5.853], [-1.938, 1.384, -5.85], [-17.614, 1.386, -5.891], [-9.802, 2.772, -3.921], [-5.881, 2.772, -3.921], [-1.96, 2.772, -3.921], [-17.643, 2.772, -3.921], [-13.722, 2.772, -3.921], [-11.762, 4.158, -3.921], [-7.841, 4.158, -3.921], [-3.921, 4.158, -3.921], [0.0, 4.158, -3.921], [-15.682, 4.158, -3.921], [-7.841, 0.0, -1.96], [-3.921, 0.0, -1.96], [0.0, 0.0, -1.96], [-15.682, 0.0, -1.96], [-11.762, 0.0, -1.96], [-9.802, 1.386, -1.96], [-5.881, 1.386, -1.96], [-1.96, 1.386, -1.96], [-17.643, 1.386, -1.96], [-13.722, 1.386, -1.96], [-5.881, 2.772, 0.0], [-1.96, 2.772, 0.0], [-17.643, 2.772, 0.0], [-13.722, 2.772, 0.0], [-9.802, 2.772, 0.0], [-7.841, 4.158, 0.0], [-3.921, 4.158, 0.0], [0.0, 4.158, 0.0], [-15.682, 4.158, 0.0], [-11.762, 4.158, 0.0], [-3.921, 0.0, 1.96], [0.0, 0.0, 1.96], [-15.682, 0.0, 1.96], [-11.762, 0.0, 1.96], [-7.841, 0.0, 1.96], [-5.881, 1.386, 1.96], [-1.96, 1.386, 1.96], [-17.643, 1.386, 1.96], [-13.722, 1.386, 1.96], [-9.802, 1.386, 1.96], [-1.96, 2.772, 3.921], [-17.643, 2.772, 3.921], [-13.722, 2.772, 3.921], [-9.802, 2.772, 3.921], [-5.881, 2.772, 3.921], [-3.921, 4.158, 3.921], [0.0, 4.158, 3.921], [-15.682, 4.158, 3.921], [-11.762, 4.158, 3.921], [-7.841, 4.158, 3.921], [0.002, 0.008, 5.873], [-15.692, 0.011, 5.872], [-11.769, -0.01, 5.897], [-7.846, -0.014, 5.906], [-3.92, -0.01, 5.895], [-1.962, 1.384, 5.88], [-17.646, 1.402, 5.906], [-13.724, 1.386, 5.88], [-9.807, 1.379, 5.878], [-5.882, 1.377, 5.874], [-5.876, 2.756, 7.834], [-15.696, 4.171, 7.826], [-9.822, 2.755, 7.842], [-19.599, 4.17, 7.829], [-13.745, 2.774, 7.84], [-1.947, 2.768, 7.844], [-3.906, 4.151, 7.87], [-7.85, 4.131, 7.882], [-11.784, 4.158, 7.878], [-17.649, 2.792, 7.886], [-5.872, 1.308, 9.749], [-9.826, 1.328, 9.777], [-15.766, 0.031, 9.766], [-19.536, 0.029, 9.771], [-13.798, 1.398, 9.807], [-1.9, 1.396, 9.817], [-3.858, -0.0, 9.844], [-11.839, 0.009, 9.857], [-7.854, 5.494, 9.879], [-17.65, 1.454, 9.89], [-5.841, 2.749, 11.618], [-9.867, 2.775, 11.658], [-15.911, 4.198, 11.685], [-19.381, 4.19, 11.688], [-13.928, 2.841, 11.724], [-1.788, 2.842, 11.745], [-3.866, 4.117, 11.777], [-11.867, 4.123, 11.793], [-7.834, 4.123, 11.882], [-17.645, 2.562, 12.073], [-0.744, 1.732, 13.629], [-14.917, 1.742, 13.652], [-5.534, 1.67, 13.722], [-10.257, 1.674, 13.742], [-16.326, 5.106, 13.944], [-18.916, 5.111, 13.95], [-4.254, 5.053, 14.027], [-11.533, 5.031, 14.046], [-6.713, 5.049, 14.126], [-1.801, 5.062, 14.059], [-9.086, 5.084, 14.19], [-13.924, 5.134, 14.229], [-17.63, 1.635, 14.871], [-3.091, 1.609, 15.32], [-12.653, 1.597, 15.358], [-7.871, 1.585, 15.369], [-5.445, 3.41, 15.559], [-15.16, 3.419, 15.528], [-10.298, 3.406, 15.586], [-0.538, 3.41, 15.514], [-17.644, 4.423, 16.082], [-3.01, 4.433, 16.254], [-7.866, 4.423, 16.305], [-12.715, 4.426, 16.301], [-15.208, 0.773, 16.294], [-0.495, 0.784, 16.264], [-10.298, 0.752, 16.432], [-5.438, 0.76, 16.408], [-18.591, 2.496, 17.004], [-16.714, 2.496, 17.015], [-1.979, 2.518, 17.15], [-13.743, 2.514, 17.194], [-6.886, 2.522, 17.232], [-8.851, 2.522, 17.242], [-3.96, 2.53, 17.208], [-11.766, 2.523, 17.249], [-17.654, 0.631, 18.025], [-0.489, 4.308, 18.016], [-15.222, 4.306, 18.052], [-5.413, 4.298, 18.11], [-2.947, 0.645, 18.135], [-10.314, 4.295, 18.143], [-12.773, 0.646, 18.185], [-7.867, 0.648, 18.204], [-15.233, 1.603, 18.904], [-0.478, 1.604, 18.866], [-5.404, 1.6, 18.95], [-10.317, 1.599, 18.984], [-12.782, 3.507, 19.087], [-17.656, 3.485, 18.964], [-2.938, 3.514, 19.039], [-7.864, 3.51, 19.097], [-16.363, 5.297, 19.887], [-1.593, 5.309, 19.881], [-6.531, 5.308, 19.951], [-11.456, 5.304, 19.971], [-14.132, 5.306, 19.927], [-18.942, 5.301, 19.862], [-4.266, 5.308, 19.925], [-9.199, 5.305, 19.975], [-15.228, 3.446, 20.851], [-0.481, 3.45, 20.807], [-5.397, 3.464, 20.861], [-10.325, 3.458, 20.903], [-17.655, 1.564, 20.817], [-2.934, 1.561, 20.839], [-7.858, 1.562, 20.891], [-12.787, 1.555, 20.898], [-17.656, 4.33, 21.706], [-2.937, 4.339, 21.706], [-7.853, 4.346, 21.755], [-12.784, 4.34, 21.764], [-15.234, 0.671, 21.755], [-0.481, 0.677, 21.699], [-5.395, 0.694, 21.745], [-10.324, 0.693, 21.784], [-18.96, 2.522, 22.65], [-4.257, 2.542, 22.656], [-9.156, 2.538, 22.696], [-14.118, 2.525, 22.705], [-16.341, 2.526, 22.686], [-1.614, 2.529, 22.635], [-6.528, 2.541, 22.678], [-11.494, 2.533, 22.712], [-17.653, 0.718, 23.55], [-2.945, 0.742, 23.512], [-7.843, 0.744, 23.56], [-12.784, 0.724, 23.597], [-0.505, 4.363, 23.626], [-5.391, 4.379, 23.662], [-10.305, 4.367, 23.689], [-15.224, 4.368, 23.699]]}, "structure_relaxed_in_r2scan": {"lattice_angstrom": [[0.0, 5.545, 0.0], [-19.603, 0.0, 0.0], [8.247, -2.561, 42.752]], "species": ["Mo", "Mo", "Mo", "Mo", "Mo", "Mo", "Mo", "Mo", "B", "B", "B", "B", "B", "B", "B", "B", "Mo", "Mo", "Mo", "Mo", "Mo", "Mo", "Mo", "Mo", "Mo", "Mo", "Mo", "Mo", "Mo", "Mo", "Mo", "Mo", "Si", "Si", "Si", "Si", "Si", "Si", "Si", "Ge", "Ge", "Ge", "Ge", "Ge", "Ge", "Ge", "Si", "Ge", "Ge", "Si", "Si", "Ge", "Si", "Si", "Si", "Si", "Ge", "Si", "Si", "Ge", "Ge", "Ge", "Si", "Ge", "Ge", "Ge", "Si", "Si", "Ge", "Ge", "Si", "Ge", "Si", "Si", "Si", "Si", "Si", "Si", "Si", "Ge", "Ge", "Ge", "Ge", "Ge", "Si", "Si", "Si", "Si", "Si", "Ge", "Ge", "Ge", "Ge", "Ge", "Si", "Si", "Si", "Si", "Si", "Ge", "Ge", "Ge", "Ge", "Ge", "Si", "Si", "Si", "Si", "Si", "Ge", "Ge", "Ge", "Ge", "Ge", "Si", "Si", "Si", "Si", "Si", "Ge", "Ge", "Ge", "Ge", "Ge", "Si", "Si", "Si", "Si", "Si", "Ge", "Ge", "Ge", "Ge", "Ge", "Si", "Si", "Si", "Si", "Si", "Ge", "Ge", "Ge", "Ge", "Ge", "Si", "Ge", "Si", "Ge", "Si", "Si", "Ge", "Ge", "Ge", "Si", "Ge", "Ge", "Si", "Si", "Ge", "Ge", "Si", "Si", "Si", "Ge", "Si", "Si", "Ge", "Ge", "Si", "Si", "Ge", "Ge", "Ge", "Si", "Ge", "Ge", "Ge", "Ge", "Si", "Si", "Si", "Si", "Si", "Ge", "Si", "Si", "Mo", "Mo", "Mo", "Mo", "Mo", "Mo", "Mo", "Mo", "Mo", "Mo", "Mo", "Mo", "Mo", "Mo", "Mo", "Mo", "B", "B", "B", "B", "B", "B", "B", "B", "Mo", "Mo", "Mo", "Mo", "Mo", "Mo", "Mo", "Mo", "Mo", "Mo", "Mo", "Mo", "Mo", "Mo", "Mo", "Mo", "B", "B", "B", "B", "B", "B", "B", "B", "Mo", "Mo", "Mo", "Mo", "Mo", "Mo", "Mo", "Mo", "Mo", "Mo", "Mo", "Mo", "Mo", "Mo", "Mo", "Mo", "B", "B", "B", "B", "B", "B", "B", "B", "Mo", "Mo", "Mo", "Mo", "Mo", "Mo", "Mo", "Mo"], "cartesian_positions_angstrom": [[-16.086, 0.455, -18.316], [-11.19, 0.458, -18.369], [-18.554, 4.105, -18.248], [-13.622, 4.114, -18.285], [-1.433, 0.451, -18.275], [-8.761, 4.101, -18.303], [-6.331, 0.449, -18.312], [-3.884, 4.119, -18.2], [-0.366, 2.336, -17.362], [-7.402, 2.32, -17.405], [-15.044, 2.335, -17.387], [-12.191, 2.356, -17.407], [-10.216, 2.318, -17.405], [-17.076, 2.334, -17.354], [-5.268, 2.315, -17.3], [-2.483, 2.31, -17.26], [-13.649, 0.561, -16.534], [-18.494, 0.558, -16.491], [-3.864, 0.482, -16.377], [-8.842, 0.505, -16.434], [-1.384, 4.194, -16.357], [-16.026, 4.214, -16.4], [-11.188, 4.254, -16.436], [-6.353, 4.186, -16.386], [-8.807, 3.297, -15.779], [-18.499, 3.28, -15.703], [-13.609, 3.279, -15.698], [-3.874, 3.204, -15.518], [-1.243, 1.345, -15.501], [-6.457, 1.347, -15.56], [-15.998, 1.418, -15.517], [-11.267, 1.425, -15.534], [-2.659, 5.043, -14.254], [-17.266, 5.001, -14.357], [-5.183, 5.02, -14.235], [-7.759, 4.918, -14.2], [-14.817, 4.888, -14.172], [-12.178, 4.911, -14.199], [-0.123, 4.89, -14.156], [-9.094, 1.563, -13.938], [-13.615, 1.535, -13.853], [-18.386, 1.617, -13.822], [-2.634, 1.975, -13.512], [-5.165, 1.998, -13.529], [-15.642, 4.032, -11.92], [-11.727, 4.026, -11.933], [-9.658, 2.688, -11.842], [-7.775, 4.198, -11.834], [-0.092, 4.196, -11.789], [-17.747, 2.747, -11.758], [-13.675, 2.616, -11.697], [-3.951, 4.499, -11.687], [-2.108, 2.962, -11.447], [-5.766, 2.952, -11.465], [-11.709, 5.434, -9.918], [-15.695, 5.453, -9.912], [-9.796, 1.363, -9.841], [-7.826, 0.017, -9.836], [-0.023, 0.036, -9.821], [-17.633, 1.356, -9.816], [-13.697, 1.236, -9.789], [-1.962, 1.437, -9.646], [-3.929, 0.129, -9.652], [-5.901, 1.432, -9.655], [-15.671, 4.117, -7.898], [-11.752, 4.119, -7.894], [-13.709, 2.713, -7.875], [-9.801, 2.743, -7.865], [-19.577, 4.176, -7.853], [-7.868, 4.175, -7.856], [-17.633, 2.751, -7.854], [-3.926, 4.164, -7.793], [-1.938, 2.825, -7.742], [-5.91, 2.82, -7.749], [-11.765, -0.024, -5.913], [-7.863, 0.004, -5.883], [-3.922, 0.021, -5.856], [0.025, 0.005, -5.881], [-15.671, -0.024, -5.915], [-13.718, 1.375, -5.884], [-9.816, 1.384, -5.886], [-5.897, 1.381, -5.85], [-1.944, 1.38, -5.848], [-17.624, 1.384, -5.882], [-9.802, 2.772, -3.921], [-5.881, 2.772, -3.921], [-1.96, 2.772, -3.921], [-17.643, 2.772, -3.921], [-13.722, 2.772, -3.921], [-11.762, 4.158, -3.921], [-7.841, 4.158, -3.921], [-3.921, 4.158, -3.921], [0.0, 4.158, -3.921], [-15.682, 4.158, -3.921], [-7.841, 0.0, -1.96], [-3.921, 0.0, -1.96], [0.0, 0.0, -1.96], [-15.682, 0.0, -1.96], [-11.762, 0.0, -1.96], [-9.802, 1.386, -1.96], [-5.881, 1.386, -1.96], [-1.96, 1.386, -1.96], [-17.643, 1.386, -1.96], [-13.722, 1.386, -1.96], [-5.881, 2.772, 0.0], [-1.96, 2.772, 0.0], [-17.643, 2.772, 0.0], [-13.722, 2.772, 0.0], [-9.802, 2.772, 0.0], [-7.841, 4.158, 0.0], [-3.921, 4.158, 0.0], [0.0, 4.158, 0.0], [-15.682, 4.158, 0.0], [-11.762, 4.158, 0.0], [-3.921, 0.0, 1.96], [0.0, 0.0, 1.96], [-15.682, 0.0, 1.96], [-11.762, 0.0, 1.96], [-7.841, 0.0, 1.96], [-5.881, 1.386, 1.96], [-1.96, 1.386, 1.96], [-17.643, 1.386, 1.96], [-13.722, 1.386, 1.96], [-9.802, 1.386, 1.96], [-1.96, 2.772, 3.921], [-17.643, 2.772, 3.921], [-13.722, 2.772, 3.921], [-9.802, 2.772, 3.921], [-5.881, 2.772, 3.921], [-3.921, 4.158, 3.921], [0.0, 4.158, 3.921], [-15.682, 4.158, 3.921], [-11.762, 4.158, 3.921], [-7.841, 4.158, 3.921], [0.006, 0.006, 5.866], [-15.685, 0.009, 5.866], [-11.767, -0.008, 5.889], [-7.843, -0.011, 5.898], [-3.914, -0.009, 5.887], [-1.956, 1.382, 5.875], [-17.642, 1.397, 5.901], [-13.723, 1.384, 5.876], [-9.807, 1.378, 5.873], [-5.877, 1.375, 5.868], [-5.867, 2.76, 7.818], [-15.686, 4.165, 7.808], [-9.817, 2.76, 7.828], [-19.596, 4.165, 7.812], [-13.741, 2.771, 7.832], [-1.936, 2.764, 7.832], [-3.894, 4.145, 7.854], [-7.844, 4.128, 7.865], [-11.783, 4.154, 7.864], [-17.64, 2.796, 7.868], [-5.862, 1.31, 9.723], [-9.815, 1.334, 9.755], [-15.752, 0.015, 9.743], [-19.521, 0.021, 9.746], [-13.79, 1.389, 9.796], [-1.888, 1.386, 9.8], [-3.85, -0.004, 9.817], [-11.825, 0.009, 9.831], [-7.843, 5.504, 9.843], [-17.634, 1.445, 9.861], [-5.835, 2.75, 11.589], [-9.851, 2.782, 11.63], [-15.931, 4.194, 11.678], [-19.333, 4.193, 11.674], [-13.928, 2.852, 11.691], [-1.753, 2.867, 11.685], [-3.857, 4.128, 11.77], [-11.85, 4.142, 11.789], [-7.823, 4.144, 11.857], [-17.635, 2.519, 12.05], [-0.743, 1.829, 13.645], [-14.921, 1.81, 13.662], [-5.533, 1.743, 13.723], [-10.256, 1.752, 13.739], [-16.321, 5.133, 13.909], [-18.922, 5.124, 13.915], [-4.249, 5.078, 14.006], [-11.553, 5.072, 14.037], [-6.725, 5.09, 14.124], [-1.812, 5.152, 14.087], [-9.082, 5.132, 14.195], [-13.924, 5.198, 14.266], [-17.651, 1.631, 14.827], [-3.135, 1.617, 15.351], [-12.606, 1.625, 15.379], [-7.871, 1.613, 15.401], [-5.447, 3.474, 15.559], [-15.177, 3.468, 15.541], [-10.306, 3.468, 15.583], [-0.53, 3.47, 15.533], [-17.648, 4.422, 16.062], [-3.019, 4.413, 16.258], [-7.868, 4.406, 16.31], [-12.71, 4.403, 16.308], [-15.201, 0.794, 16.28], [-0.514, 0.805, 16.243], [-10.298, 0.749, 16.406], [-5.445, 0.751, 16.376], [-18.592, 2.506, 17.005], [-16.717, 2.512, 17.016], [-1.958, 2.533, 17.157], [-13.774, 2.528, 17.198], [-6.84, 2.537, 17.25], [-8.909, 2.542, 17.259], [-4.024, 2.543, 17.235], [-11.71, 2.533, 17.277], [-17.652, 0.667, 18.034], [-0.49, 4.329, 18.036], [-15.224, 4.329, 18.07], [-5.419, 4.32, 18.153], [-2.957, 0.666, 18.122], [-10.32, 4.318, 18.191], [-12.778, 0.666, 18.174], [-7.874, 0.664, 18.181], [-15.233, 1.6, 18.903], [-0.489, 1.594, 18.858], [-5.418, 1.569, 18.962], [-10.322, 1.569, 18.997], [-12.786, 3.515, 19.069], [-17.656, 3.511, 18.932], [-2.945, 3.52, 19.017], [-7.866, 3.508, 19.078], [-16.424, 5.318, 19.888], [-1.655, 5.328, 19.872], [-6.629, 5.316, 19.954], [-11.542, 5.319, 19.976], [-14.076, 5.327, 19.921], [-18.879, 5.321, 19.859], [-4.191, 5.317, 19.924], [-9.114, 5.316, 19.973], [-15.23, 3.488, 20.842], [-0.48, 3.495, 20.789], [-5.402, 3.504, 20.861], [-10.332, 3.501, 20.902], [-17.657, 1.581, 20.827], [-2.931, 1.567, 20.847], [-7.869, 1.573, 20.908], [-12.798, 1.566, 20.916], [-17.663, 4.332, 21.701], [-2.929, 4.325, 21.7], [-7.865, 4.328, 21.759], [-12.802, 4.33, 21.763], [-15.239, 0.7, 21.723], [-0.479, 0.7, 21.665], [-5.393, 0.71, 21.702], [-10.328, 0.709, 21.752], [-18.987, 2.547, 22.639], [-4.269, 2.55, 22.639], [-9.181, 2.546, 22.693], [-14.148, 2.544, 22.695], [-16.327, 2.548, 22.674], [-1.588, 2.547, 22.62], [-6.522, 2.544, 22.662], [-11.486, 2.544, 22.698], [-17.654, 0.76, 23.55], [-2.947, 0.773, 23.501], [-7.849, 0.773, 23.563], [-12.804, 0.764, 23.599], [-0.505, 4.384, 23.605], [-5.395, 4.373, 23.644], [-10.318, 4.367, 23.669], [-15.239, 4.377, 23.689]]}}, {"contact_face": "(001)", "contact_strains_percent": [6.2, 0.1], "area_angstrom2": 65.2, "formula": "B20Ge40Mo48Si41", "electron_barrier_eV": 0.57, "hole_barrier_eV": 0.46, "interface_energy_J_per_m2": 1.06, "k_mesh": [6, 2, 1], "largest_force_eV_per_angstrom": 0.118, "relaxation_settled": true, "thickest_mixed_layer_angstrom": 0.0, "contact_atoms": 68, "contact_atoms_over_3.6_angstrom_from_the_semiconductors": 44, "structure_from_the_learned_potential": {"lattice_angstrom": [[0.0, 5.545, 0.0], [-11.762, 0.0, 0.0], [2.978, 2.742, 39.251]], "species": ["Mo", "Mo", "Mo", "Mo", "Mo", "Mo", "Mo", "Mo", "B", "B", "B", "B", "Mo", "Mo", "Mo", "Mo", "Mo", "Mo", "Mo", "Mo", "Si", "Si", "Ge", "Ge", "Si", "Si", "Ge", "Ge", "Si", "Si", "Ge", "Si", "Ge", "Si", "Ge", "Si", "Si", "Ge", "Ge", "Si", "Si", "Si", "Ge", "Ge", "Ge", "Si", "Si", "Si", "Ge", "Ge", "Ge", "Si", "Si", "Si", "Ge", "Ge", "Ge", "Si", "Si", "Si", "Ge", "Ge", "Ge", "Si", "Si", "Si", "Ge", "Ge", "Ge", "Si", "Si", "Si", "Ge", "Ge", "Ge", "Si", "Si", "Si", "Ge", "Ge", "Ge", "Ge", "Ge", "Si", "Si", "Ge", "Si", "Ge", "Si", "Ge", "Si", "Si", "Ge", "Ge", "Ge", "Si", "Si", "Ge", "Ge", "Si", "Si", "Mo", "Mo", "Mo", "Mo", "Mo", "Mo", "Mo", "Mo", "B", "B", "B", "B", "Mo", "Mo", "Mo", "Mo", "Mo", "Mo", "Mo", "Mo", "B", "B", "B", "B", "Mo", "Mo", "Mo", "Mo", "Mo", "Mo", "Mo", "Mo", "B", "B", "B", "B", "Mo", "Mo", "Mo", "Mo", "Mo", "Mo", "Mo", "Mo", "B", "B", "B", "B"], "cartesian_positions_angstrom": [[-10.872, 0.318, -16.169], [-8.92, 3.976, -16.164], [-0.06, 3.055, -16.13], [-4.95, 0.329, -16.125], [-5.896, 3.027, -16.116], [-7.982, 1.234, -16.116], [-3.074, 3.968, -16.114], [-2.132, 1.278, -16.109], [-6.962, 4.884, -15.153], [-9.895, 2.142, -14.975], [-1.078, 4.956, -15.146], [-4.021, 2.165, -14.806], [-10.886, 3.973, -13.897], [-8.923, 0.294, -13.885], [-6.016, 1.137, -13.856], [-0.017, 1.184, -13.844], [-8.03, 3.104, -13.812], [-2.037, 3.191, -13.808], [-2.942, 0.297, -13.785], [-5.124, 4.051, -13.786], [-4.071, 2.087, -12.515], [-9.908, 2.138, -12.382], [-7.156, 4.984, -12.148], [-0.67, 4.809, -12.066], [-1.624, 1.631, -11.938], [-6.411, 2.624, -11.87], [-3.499, 4.344, -11.728], [-9.828, 1.335, -10.009], [-7.793, 5.584, -9.876], [-0.033, 5.469, -9.777], [-5.898, 1.498, -9.741], [-3.925, 5.586, -9.711], [-1.928, 1.341, -9.602], [-9.779, 2.683, -7.967], [-7.861, 4.153, -7.923], [-1.964, 2.843, -7.787], [-5.887, 2.82, -7.781], [-11.701, 4.099, -7.839], [-3.944, 4.194, -7.774], [0.028, -0.007, -5.898], [-7.859, -0.027, -5.914], [-3.924, 0.037, -5.842], [-1.944, 1.387, -5.876], [-9.784, 1.395, -5.915], [-5.906, 1.381, -5.867], [-9.802, 2.772, -3.921], [-5.881, 2.772, -3.921], [-1.96, 2.772, -3.921], [0.0, 4.158, -3.921], [-7.841, 4.158, -3.921], [-3.921, 4.158, -3.921], [-7.841, 0.0, -1.96], [-3.921, 0.0, -1.96], [0.0, 0.0, -1.96], [-9.802, 1.386, -1.96], [-5.881, 1.386, -1.96], [-1.96, 1.386, -1.96], [-5.881, 2.772, 0.0], [-1.96, 2.772, 0.0], [-9.802, 2.772, 0.0], [-7.841, 4.158, 0.0], [-3.921, 4.158, 0.0], [0.0, 4.158, 0.0], [-3.921, 0.0, 1.96], [0.0, 0.0, 1.96], [-7.841, 0.0, 1.96], [-5.881, 1.386, 1.96], [-1.96, 1.386, 1.96], [-9.802, 1.386, 1.96], [-1.96, 2.772, 3.921], [-9.802, 2.772, 3.921], [-5.881, 2.772, 3.921], [-3.921, 4.158, 3.921], [0.0, 4.158, 3.921], [-7.841, 4.158, 3.921], [0.018, -0.006, 5.897], [-7.861, -0.025, 5.915], [-3.931, 0.027, 5.851], [-1.953, 1.383, 5.874], [-9.79, 1.393, 5.91], [-5.908, 1.378, 5.866], [-11.727, 4.094, 7.83], [-3.95, 4.183, 7.789], [-1.977, 2.824, 7.795], [-5.889, 2.8, 7.792], [-7.86, 4.14, 7.908], [-9.793, 2.707, 7.94], [-1.937, 1.318, 9.609], [-3.937, 5.568, 9.732], [-5.93, 1.454, 9.738], [-0.038, 5.436, 9.784], [-7.866, 5.506, 9.905], [-9.86, 1.346, 9.942], [-9.46, 4.324, 11.72], [-3.471, 4.336, 11.764], [-6.321, 2.604, 11.877], [-1.627, 1.608, 11.951], [-0.692, 4.802, 12.076], [-6.938, 5.041, 12.169], [-9.904, 1.963, 12.357], [-4.026, 2.061, 12.536], [-7.978, 3.063, 13.788], [-2.002, 3.173, 13.826], [-2.92, 0.281, 13.831], [-5.062, 4.009, 13.841], [-11.781, 1.168, 13.869], [-8.863, 0.262, 13.888], [-10.895, 3.922, 13.897], [-5.968, 1.14, 13.901], [-3.974, 2.139, 14.86], [-9.853, 2.113, 14.966], [-1.034, 4.922, 15.164], [-6.931, 4.865, 15.158], [-3.027, 3.945, 16.14], [-2.082, 1.249, 16.14], [-5.87, 3.004, 16.141], [-4.916, 0.298, 16.152], [-8.884, 3.945, 16.153], [-7.934, 1.227, 16.15], [-0.022, 3.012, 16.163], [-10.827, 0.285, 16.168], [-6.91, 4.885, 17.113], [-1.052, 4.904, 17.114], [-9.861, 2.121, 17.46], [-3.975, 2.124, 17.496], [-2.927, 0.244, 18.472], [-8.813, 0.241, 18.471], [-2.002, 3.098, 18.477], [-7.883, 3.086, 18.472], [-5.956, 1.155, 18.475], [-0.078, 1.161, 18.479], [-5.028, 4.0, 18.469], [-10.912, 4.002, 18.482], [-3.977, 2.12, 19.435], [-9.858, 2.123, 19.441], [-6.918, 4.891, 19.82], [-1.037, 4.896, 19.834], [0.009, 3.016, 20.802], [-5.868, 3.012, 20.786], [-10.825, 0.325, 20.799], [-4.935, 0.307, 20.788], [-3.016, 3.924, 20.797], [-8.903, 3.939, 20.788], [-2.091, 1.227, 20.801], [-7.971, 1.227, 20.786], [-1.037, 4.895, 21.766], [-6.919, 4.891, 21.809], [-3.959, 2.107, 22.153], [-9.88, 2.134, 22.154]]}, "structure_relaxed_in_r2scan": {"lattice_angstrom": [[0.0, 5.545, 0.0], [-11.762, 0.0, 0.0], [2.983, 2.701, 39.173]], "species": ["Mo", "Mo", "Mo", "Mo", "Mo", "Mo", "Mo", "Mo", "B", "B", "B", "B", "Mo", "Mo", "Mo", "Mo", "Mo", "Mo", "Mo", "Mo", "Si", "Si", "Ge", "Ge", "Si", "Si", "Ge", "Ge", "Si", "Si", "Ge", "Si", "Ge", "Si", "Ge", "Si", "Si", "Ge", "Ge", "Si", "Si", "Si", "Ge", "Ge", "Ge", "Si", "Si", "Si", "Ge", "Ge", "Ge", "Si", "Si", "Si", "Ge", "Ge", "Ge", "Si", "Si", "Si", "Ge", "Ge", "Ge", "Si", "Si", "Si", "Ge", "Ge", "Ge", "Si", "Si", "Si", "Ge", "Ge", "Ge", "Si", "Si", "Si", "Ge", "Ge", "Ge", "Ge", "Ge", "Si", "Si", "Ge", "Si", "Ge", "Si", "Ge", "Si", "Si", "Ge", "Ge", "Ge", "Si", "Si", "Ge", "Ge", "Si", "Si", "Mo", "Mo", "Mo", "Mo", "Mo", "Mo", "Mo", "Mo", "B", "B", "B", "B", "Mo", "Mo", "Mo", "Mo", "Mo", "Mo", "Mo", "Mo", "B", "B", "B", "B", "Mo", "Mo", "Mo", "Mo", "Mo", "Mo", "Mo", "Mo", "B", "B", "B", "B", "Mo", "Mo", "Mo", "Mo", "Mo", "Mo", "Mo", "Mo", "B", "B", "B", "B"], "cartesian_positions_angstrom": [[-10.934, 0.343, -16.135], [-8.882, 4.025, -16.138], [-0.092, 3.133, -16.08], [-5.006, 0.364, -16.09], [-5.955, 3.109, -16.083], [-7.983, 1.244, -16.089], [-3.054, 4.035, -16.083], [-2.107, 1.286, -16.064], [-6.985, 4.93, -15.04], [-9.91, 2.184, -15.068], [-1.078, 4.995, -15.04], [-4.042, 2.218, -14.876], [-10.877, 3.995, -13.845], [-8.942, 0.351, -13.87], [-6.002, 1.18, -13.806], [0.0, 1.206, -13.792], [-8.083, 3.157, -13.766], [-2.053, 3.25, -13.778], [-2.971, 0.388, -13.759], [-5.124, 4.064, -13.77], [-4.085, 2.116, -12.41], [-9.916, 2.168, -12.3], [-7.166, 5.032, -12.127], [-0.67, 4.825, -12.033], [-1.617, 1.707, -11.93], [-6.463, 2.652, -11.872], [-3.522, 4.378, -11.732], [-9.846, 1.348, -9.994], [-7.798, 5.578, -9.85], [-0.044, 5.46, -9.747], [-5.917, 1.508, -9.753], [-3.918, 5.593, -9.696], [-1.923, 1.357, -9.602], [-9.792, 2.675, -7.95], [-7.865, 4.14, -7.908], [-1.979, 2.839, -7.773], [-5.878, 2.813, -7.78], [-11.714, 4.089, -7.816], [-3.949, 4.194, -7.768], [0.024, -0.009, -5.892], [-7.869, -0.024, -5.91], [-3.922, 0.035, -5.849], [-1.944, 1.383, -5.867], [-9.792, 1.394, -5.903], [-5.906, 1.374, -5.865], [-9.802, 2.772, -3.921], [-5.881, 2.772, -3.921], [-1.96, 2.772, -3.921], [0.0, 4.158, -3.921], [-7.841, 4.158, -3.921], [-3.921, 4.158, -3.921], [-7.841, 0.0, -1.96], [-3.921, 0.0, -1.96], [0.0, 0.0, -1.96], [-9.802, 1.386, -1.96], [-5.881, 1.386, -1.96], [-1.96, 1.386, -1.96], [-5.881, 2.772, 0.0], [-1.96, 2.772, 0.0], [-9.802, 2.772, 0.0], [-7.841, 4.158, 0.0], [-3.921, 4.158, 0.0], [0.0, 4.158, 0.0], [-3.921, 0.0, 1.96], [0.0, 0.0, 1.96], [-7.841, 0.0, 1.96], [-5.881, 1.386, 1.96], [-1.96, 1.386, 1.96], [-9.802, 1.386, 1.96], [-1.96, 2.772, 3.921], [-9.802, 2.772, 3.921], [-5.881, 2.772, 3.921], [-3.921, 4.158, 3.921], [0.0, 4.158, 3.921], [-7.841, 4.158, 3.921], [0.016, 0.002, 5.889], [-7.855, -0.018, 5.905], [-3.925, 0.029, 5.85], [-1.954, 1.383, 5.866], [-9.788, 1.392, 5.909], [-5.9, 1.381, 5.867], [-11.734, 4.096, 7.806], [-3.947, 4.187, 7.783], [-1.982, 2.823, 7.786], [-5.882, 2.811, 7.786], [-7.856, 4.148, 7.892], [-9.796, 2.725, 7.917], [-1.917, 1.338, 9.62], [-3.914, 5.58, 9.721], [-5.923, 1.476, 9.745], [-0.038, 5.437, 9.756], [-7.84, 5.518, 9.883], [-9.849, 1.353, 9.911], [-9.446, 4.338, 11.72], [-3.482, 4.352, 11.769], [-6.364, 2.585, 11.89], [-1.609, 1.67, 11.954], [-0.691, 4.796, 12.061], [-6.909, 5.034, 12.162], [-9.914, 1.964, 12.287], [-4.031, 2.074, 12.433], [-8.028, 3.047, 13.774], [-2.008, 3.19, 13.827], [-2.95, 0.346, 13.816], [-5.039, 3.983, 13.852], [-11.77, 1.166, 13.848], [-8.878, 0.293, 13.85], [-10.889, 3.9, 13.865], [-5.94, 1.151, 13.867], [-3.989, 2.149, 14.991], [-9.859, 2.112, 15.068], [-1.035, 4.934, 15.055], [-6.967, 4.864, 15.019], [-3.007, 3.973, 16.134], [-2.064, 1.215, 16.123], [-5.934, 3.05, 16.129], [-4.976, 0.286, 16.139], [-8.85, 3.961, 16.152], [-7.917, 1.173, 16.13], [-0.055, 3.061, 16.141], [-10.882, 0.274, 16.154], [-6.926, 4.89, 17.321], [-1.068, 4.904, 17.3], [-9.876, 2.121, 17.227], [-3.982, 2.134, 17.259], [-2.978, 0.299, 18.447], [-8.875, 0.294, 18.438], [-2.057, 3.064, 18.464], [-7.971, 3.049, 18.45], [-5.926, 1.2, 18.43], [-0.041, 1.194, 18.463], [-4.996, 3.963, 18.428], [-10.889, 3.947, 18.456], [-3.995, 2.125, 19.623], [-9.881, 2.121, 19.658], [-6.931, 4.896, 19.548], [-1.056, 4.896, 19.585], [-0.041, 3.073, 20.789], [-5.914, 3.065, 20.756], [-10.889, 0.285, 20.767], [-5.009, 0.285, 20.748], [-2.99, 3.964, 20.77], [-8.846, 3.968, 20.767], [-2.065, 1.184, 20.778], [-7.949, 1.168, 20.764], [-1.045, 4.904, 21.937], [-6.931, 4.893, 21.978], [-3.973, 2.116, 21.938], [-9.894, 2.123, 21.925]]}}, {"contact_face": "(301)", "contact_strains_percent": [2.5, 0.1], "area_angstrom2": 87.0, "formula": "B26Ge52Mo59Si52", "electron_barrier_eV": 0.72, "hole_barrier_eV": 0.31, "interface_energy_J_per_m2": 1.65, "rough_electron_barriers_at_the_semiconductors_upper_and_lower_faces_from_the_field_in_its_middle_eV": [0.64, 0.8], "k_mesh": [6, 2, 1], "largest_force_eV_per_angstrom": 0.092, "relaxation_settled": true, "thickest_mixed_layer_angstrom": 1.1, "contact_atoms": 85, "contact_atoms_over_3.6_angstrom_from_the_semiconductors": 46, "structure_from_the_learned_potential": {"lattice_angstrom": [[0.0, 5.545, 0.0], [-15.682, 0.0, 0.0], [4.811, 1.53, 37.262]], "species": ["B", "B", "Mo", "Mo", "Mo", "Mo", "B", "B", "Mo", "Mo", "Mo", "Mo", "Si", "Mo", "Si", "Mo", "Mo", "Mo", "B", "B", "Mo", "Mo", "Mo", "Si", "Ge", "Ge", "Si", "Ge", "Ge", "Ge", "Si", "Si", "Ge", "Ge", "Ge", "Si", "Si", "Si", "Ge", "Ge", "Si", "Si", "Si", "Ge", "Ge", "Si", "Si", "Si", "Si", "Ge", "Ge", "Ge", "Ge", "Si", "Si", "Si", "Si", "Ge", "Ge", "Ge", "Ge", "Si", "Si", "Si", "Si", "Ge", "Ge", "Ge", "Ge", "Si", "Si", "Si", "Si", "Ge", "Ge", "Ge", "Ge", "Si", "Si", "Si", "Si", "Ge", "Ge", "Ge", "Ge", "Si", "Si", "Si", "Si", "Ge", "Ge", "Ge", "Ge", "Si", "Si", "Si", "Si", "Ge", "Ge", "Ge", "Ge", "Si", "Ge", "Ge", "Ge", "Si", "Si", "Si", "Ge", "Ge", "Si", "Si", "Si", "Ge", "Ge", "Ge", "Si", "Si", "Si", "Si", "Ge", "Ge", "Ge", "Ge", "Si", "Mo", "Mo", "Mo", "Mo", "B", "B", "Mo", "Mo", "Mo", "Mo", "B", "B", "Mo", "Mo", "Mo", "Mo", "B", "B", "Mo", "Mo", "Mo", "Mo", "B", "B", "Mo", "Mo", "Mo", "Mo", "B", "B", "Mo", "Mo", "Mo", "Mo", "B", "B", "Mo", "Mo", "Mo", "Mo", "B", "B", "Mo", "Mo", "Mo", "Mo", "B", "B", "Mo", "Mo", "Mo", "Mo", "B", "B", "Mo", "Mo", "Mo", "Mo", "B", "B", "Mo", "Mo", "Mo", "Mo"], "cartesian_positions_angstrom": [[-9.258, 5.479, -15.706], [-1.396, 2.76, -15.562], [-7.953, 1.818, -15.212], [-0.111, 4.668, -15.119], [-5.361, 0.888, -15.228], [-13.156, 3.63, -15.145], [-11.791, 5.462, -14.652], [-4.005, 2.766, -14.606], [-10.18, 3.653, -14.389], [-7.618, 4.632, -14.298], [-2.431, 0.95, -14.297], [-15.406, 1.895, -14.135], [-6.187, 2.771, -13.63], [-9.833, 0.833, -13.619], [-13.982, 5.414, -13.48], [-4.662, 4.718, -13.461], [-2.083, 3.732, -13.467], [-12.354, 1.806, -13.426], [-0.634, 5.568, -13.082], [-8.373, 2.583, -13.083], [-11.855, 4.539, -12.489], [-4.284, 1.82, -12.48], [-7.014, 0.828, -12.392], [-1.518, 1.718, -12.062], [-8.995, 4.54, -11.977], [-13.929, 2.931, -11.764], [-10.402, 2.499, -11.832], [-0.368, 4.16, -11.505], [-3.619, 3.983, -11.296], [-5.685, 1.476, -10.12], [-7.93, 0.137, -10.042], [-11.849, 5.452, -10.025], [-13.745, 1.372, -9.781], [-1.864, 1.313, -9.687], [-9.968, 1.406, -9.719], [-3.847, 5.553, -9.61], [-15.653, 5.484, -9.546], [-5.894, 2.76, -8.018], [-7.824, 4.216, -8.027], [-11.796, 4.197, -7.928], [-13.683, 2.717, -7.804], [-1.953, 2.801, -7.808], [-9.821, 2.846, -7.855], [-3.938, 4.133, -7.728], [-15.626, 4.081, -7.674], [-11.737, -0.015, -5.917], [-7.835, -0.017, -5.957], [-3.957, 0.023, -5.841], [0.014, 0.018, -5.826], [-13.684, 1.364, -5.846], [-9.784, 1.41, -5.908], [-5.912, 1.424, -5.955], [-1.966, 1.37, -5.876], [-9.802, 2.772, -3.921], [-5.881, 2.772, -3.921], [-1.96, 2.772, -3.921], [-13.722, 2.772, -3.921], [-11.762, 4.158, -3.921], [-7.841, 4.158, -3.921], [-3.921, 4.158, -3.921], [0.0, 4.158, -3.921], [-7.841, 0.0, -1.96], [-3.921, 0.0, -1.96], [0.0, 0.0, -1.96], [-11.762, 0.0, -1.96], [-9.802, 1.386, -1.96], [-5.881, 1.386, -1.96], [-1.96, 1.386, -1.96], [-13.722, 1.386, -1.96], [-5.881, 2.772, 0.0], [-1.96, 2.772, 0.0], [-13.722, 2.772, 0.0], [-9.802, 2.772, 0.0], [-7.841, 4.158, 0.0], [-3.921, 4.158, 0.0], [0.0, 4.158, 0.0], [-11.762, 4.158, 0.0], [-3.921, 0.0, 1.96], [0.0, 0.0, 1.96], [-11.762, 0.0, 1.96], [-7.841, 0.0, 1.96], [-5.881, 1.386, 1.96], [-1.96, 1.386, 1.96], [-13.722, 1.386, 1.96], [-9.802, 1.386, 1.96], [-1.96, 2.772, 3.921], [-13.722, 2.772, 3.921], [-9.802, 2.772, 3.921], [-5.881, 2.772, 3.921], [-3.921, 4.158, 3.921], [0.0, 4.158, 3.921], [-11.762, 4.158, 3.921], [-7.841, 4.158, 3.921], [-0.03, 0.049, 5.799], [-11.723, 0.011, 5.879], [-7.816, -0.061, 6.0], [-3.975, -0.011, 5.9], [-2.006, 1.386, 5.89], [-13.711, 1.358, 5.812], [-9.742, 1.373, 5.871], [-5.915, 1.419, 5.977], [-13.739, 2.841, 7.659], [-0.033, 4.184, 7.684], [-11.721, 4.091, 7.787], [-3.945, 4.114, 7.848], [-9.758, 2.741, 7.832], [-1.972, 2.785, 7.851], [-5.923, 2.722, 8.071], [-7.841, 4.188, 8.122], [-13.655, 1.348, 9.454], [-0.077, 0.092, 9.572], [-3.776, 5.553, 9.721], [-11.794, 5.458, 9.756], [-9.879, 1.36, 9.776], [-1.938, 1.564, 9.915], [-5.776, 1.295, 10.099], [-7.999, 5.441, 10.337], [-0.639, 4.102, 11.248], [-12.803, 2.58, 11.409], [-10.396, 3.033, 11.419], [-3.294, 4.452, 11.803], [-7.188, 3.463, 12.027], [-12.406, 5.254, 12.116], [-15.252, 0.744, 12.147], [-4.654, 2.337, 12.166], [-1.77, 2.345, 12.61], [-6.87, 0.583, 12.639], [-9.418, 5.096, 12.612], [-14.657, 3.236, 12.864], [-5.302, 4.294, 13.133], [-13.013, 1.546, 13.242], [-1.359, 5.108, 13.551], [-9.062, 2.398, 13.535], [-11.672, 3.338, 13.674], [-3.924, 0.552, 13.71], [-7.911, 4.323, 14.115], [-0.149, 1.522, 14.158], [-11.309, 0.521, 14.434], [-3.531, 3.274, 14.462], [-6.206, 2.453, 14.388], [-14.058, 5.27, 14.421], [-1.905, 1.488, 14.768], [-9.701, 4.273, 14.762], [-8.444, 0.636, 15.344], [-0.625, 3.387, 15.351], [-13.725, 2.385, 15.262], [-5.93, 5.134, 15.188], [-12.407, 4.288, 15.772], [-4.612, 1.488, 15.776], [-0.277, 0.492, 16.19], [-8.117, 3.273, 16.188], [-10.738, 2.508, 16.104], [-2.929, 5.269, 16.09], [-14.273, 4.287, 16.499], [-6.453, 1.49, 16.485], [-10.432, 5.177, 16.932], [-2.613, 2.396, 16.903], [-12.971, 0.62, 17.067], [-5.168, 3.378, 17.038], [-9.143, 1.504, 17.516], [-1.299, 4.264, 17.481], [-12.649, 3.286, 17.892], [-4.838, 0.478, 17.852], [-7.48, 5.275, 17.822], [-15.3, 2.513, 17.816], [-10.989, 1.512, 18.224], [-3.153, 4.269, 18.182], [-7.156, 2.389, 18.638], [-14.97, 5.173, 18.636], [-9.693, 3.39, 18.804], [-1.843, 0.604, 18.747], [-5.841, 4.257, 19.177], [-13.665, 1.515, 19.206], [-9.372, 0.511, 19.624], [-1.525, 3.274, 19.57], [-4.177, 2.486, 19.48], [-12.003, 5.282, 19.553], [-7.746, 4.258, 19.947], [0.138, 1.515, 19.915], [-3.846, 5.156, 20.297], [-11.675, 2.42, 20.393], [-6.417, 0.575, 20.464], [-14.232, 3.399, 20.487], [-2.515, 1.477, 20.852], [-10.363, 4.285, 20.98], [-6.081, 3.248, 21.267], [-13.933, 0.52, 21.298], [-0.867, 5.273, 21.213], [-8.735, 2.491, 21.324]]}, "structure_relaxed_in_r2scan": {"lattice_angstrom": [[0.0, 5.545, 0.0], [-15.682, 0.0, 0.0], [4.825, 1.4, 37.255]], "species": ["B", "B", "Mo", "Mo", "Mo", "Mo", "B", "B", "Mo", "Mo", "Mo", "Mo", "Si", "Mo", "Si", "Mo", "Mo", "Mo", "B", "B", "Mo", "Mo", "Mo", "Si", "Ge", "Ge", "Si", "Ge", "Ge", "Ge", "Si", "Si", "Ge", "Ge", "Ge", "Si", "Si", "Si", "Ge", "Ge", "Si", "Si", "Si", "Ge", "Ge", "Si", "Si", "Si", "Si", "Ge", "Ge", "Ge", "Ge", "Si", "Si", "Si", "Si", "Ge", "Ge", "Ge", "Ge", "Si", "Si", "Si", "Si", "Ge", "Ge", "Ge", "Ge", "Si", "Si", "Si", "Si", "Ge", "Ge", "Ge", "Ge", "Si", "Si", "Si", "Si", "Ge", "Ge", "Ge", "Ge", "Si", "Si", "Si", "Si", "Ge", "Ge", "Ge", "Ge", "Si", "Si", "Si", "Si", "Ge", "Ge", "Ge", "Ge", "Si", "Ge", "Ge", "Ge", "Si", "Si", "Si", "Ge", "Ge", "Si", "Si", "Si", "Ge", "Ge", "Ge", "Si", "Si", "Si", "Si", "Ge", "Ge", "Ge", "Ge", "Si", "Mo", "Mo", "Mo", "Mo", "B", "B", "Mo", "Mo", "Mo", "Mo", "B", "B", "Mo", "Mo", "Mo", "Mo", "B", "B", "Mo", "Mo", "Mo", "Mo", "B", "B", "Mo", "Mo", "Mo", "Mo", "B", "B", "Mo", "Mo", "Mo", "Mo", "B", "B", "Mo", "Mo", "Mo", "Mo", "B", "B", "Mo", "Mo", "Mo", "Mo", "B", "B", "Mo", "Mo", "Mo", "Mo", "B", "B", "Mo", "Mo", "Mo", "Mo", "B", "B", "Mo", "Mo", "Mo", "Mo"], "cartesian_positions_angstrom": [[-9.294, 5.566, -15.688], [-1.451, 2.857, -15.537], [-7.968, 1.892, -15.192], [-0.121, 4.727, -15.095], [-5.403, 0.982, -15.187], [-13.188, 3.741, -15.139], [-11.786, 5.552, -14.674], [-4.017, 2.814, -14.636], [-10.186, 3.726, -14.357], [-7.643, 4.699, -14.291], [-2.401, 1.024, -14.293], [-15.413, 2.026, -14.134], [-6.233, 2.864, -13.526], [-9.843, 0.918, -13.595], [-14.01, 5.538, -13.448], [-4.648, 4.778, -13.515], [-2.126, 3.816, -13.452], [-12.364, 1.914, -13.442], [-0.627, 5.651, -13.056], [-8.383, 2.669, -13.06], [-11.86, 4.571, -12.522], [-4.251, 1.874, -12.515], [-7.063, 0.898, -12.392], [-1.604, 1.763, -12.037], [-9.028, 4.622, -11.954], [-13.881, 3.013, -11.717], [-10.399, 2.549, -11.799], [-0.392, 4.135, -11.527], [-3.751, 4.045, -11.311], [-5.632, 1.509, -10.153], [-7.939, 0.1, -9.965], [-11.863, 5.446, -10.061], [-13.753, 1.388, -9.8], [-1.89, 1.299, -9.675], [-9.957, 1.423, -9.721], [-3.876, 5.543, -9.543], [-15.665, 5.475, -9.577], [-5.899, 2.741, -8.011], [-7.829, 4.199, -7.972], [-11.806, 4.217, -7.936], [-13.688, 2.717, -7.804], [-1.941, 2.799, -7.801], [-9.838, 2.846, -7.84], [-3.941, 4.101, -7.692], [-15.624, 4.09, -7.687], [-11.749, -0.008, -5.913], [-7.84, -0.005, -5.934], [-3.952, 0.017, -5.83], [0.016, 0.017, -5.829], [-13.693, 1.371, -5.844], [-9.794, 1.412, -5.897], [-5.912, 1.414, -5.947], [-1.965, 1.365, -5.875], [-9.802, 2.772, -3.921], [-5.881, 2.772, -3.921], [-1.96, 2.772, -3.921], [-13.722, 2.772, -3.921], [-11.762, 4.158, -3.921], [-7.841, 4.158, -3.921], [-3.921, 4.158, -3.921], [0.0, 4.158, -3.921], [-7.841, 0.0, -1.96], [-3.921, 0.0, -1.96], [0.0, 0.0, -1.96], [-11.762, 0.0, -1.96], [-9.802, 1.386, -1.96], [-5.881, 1.386, -1.96], [-1.96, 1.386, -1.96], [-13.722, 1.386, -1.96], [-5.881, 2.772, 0.0], [-1.96, 2.772, 0.0], [-13.722, 2.772, 0.0], [-9.802, 2.772, 0.0], [-7.841, 4.158, 0.0], [-3.921, 4.158, 0.0], [0.0, 4.158, 0.0], [-11.762, 4.158, 0.0], [-3.921, 0.0, 1.96], [0.0, 0.0, 1.96], [-11.762, 0.0, 1.96], [-7.841, 0.0, 1.96], [-5.881, 1.386, 1.96], [-1.96, 1.386, 1.96], [-13.722, 1.386, 1.96], [-9.802, 1.386, 1.96], [-1.96, 2.772, 3.921], [-13.722, 2.772, 3.921], [-9.802, 2.772, 3.921], [-5.881, 2.772, 3.921], [-3.921, 4.158, 3.921], [0.0, 4.158, 3.921], [-11.762, 4.158, 3.921], [-7.841, 4.158, 3.921], [-0.029, 0.04, 5.801], [-11.73, 0.022, 5.865], [-7.811, -0.049, 5.984], [-3.958, -0.008, 5.894], [-1.996, 1.393, 5.893], [-13.721, 1.356, 5.807], [-9.743, 1.372, 5.862], [-5.905, 1.413, 5.965], [-13.745, 2.838, 7.65], [-0.025, 4.188, 7.691], [-11.727, 4.088, 7.752], [-3.927, 4.114, 7.835], [-9.755, 2.767, 7.794], [-1.961, 2.77, 7.866], [-5.903, 2.733, 8.042], [-7.831, 4.198, 8.106], [-13.662, 1.37, 9.467], [-0.078, 0.088, 9.591], [-3.769, 5.528, 9.727], [-11.796, 5.5, 9.672], [-9.894, 1.398, 9.736], [-1.946, 1.561, 9.953], [-5.765, 1.306, 10.081], [-8.039, 5.491, 10.283], [-0.547, 4.037, 11.239], [-12.826, 2.599, 11.41], [-10.347, 2.988, 11.471], [-3.358, 4.432, 11.816], [-7.299, 3.388, 12.027], [-12.214, 5.265, 12.084], [-15.332, 0.698, 12.17], [-4.648, 2.28, 12.168], [-1.845, 2.363, 12.605], [-6.889, 0.494, 12.588], [-9.474, 5.096, 12.674], [-14.69, 3.17, 12.927], [-5.296, 4.25, 13.15], [-13.027, 1.477, 13.236], [-1.387, 5.048, 13.586], [-9.087, 2.313, 13.596], [-11.681, 3.276, 13.67], [-3.926, 0.513, 13.725], [-7.905, 4.26, 14.121], [-0.191, 1.512, 14.152], [-11.329, 0.459, 14.456], [-3.564, 3.232, 14.482], [-6.217, 2.43, 14.383], [-14.068, 5.256, 14.439], [-1.934, 1.457, 14.779], [-9.736, 4.217, 14.798], [-8.44, 0.552, 15.366], [-0.623, 3.336, 15.406], [-13.714, 2.363, 15.285], [-5.926, 5.134, 15.207], [-12.392, 4.253, 15.76], [-4.608, 1.466, 15.775], [-0.313, 0.445, 16.175], [-8.158, 3.218, 16.183], [-10.755, 2.453, 16.142], [-2.942, 5.225, 16.138], [-14.333, 4.256, 16.517], [-6.511, 1.462, 16.497], [-10.449, 5.163, 16.946], [-2.635, 2.387, 16.903], [-13.002, 0.559, 17.07], [-5.198, 3.33, 17.05], [-9.112, 1.452, 17.504], [-1.267, 4.219, 17.493], [-12.679, 3.264, 17.876], [-4.876, 0.457, 17.838], [-7.477, 5.22, 17.854], [-15.284, 2.462, 17.859], [-11.057, 1.463, 18.249], [-3.209, 4.227, 18.206], [-7.158, 2.365, 18.649], [-14.97, 5.16, 18.652], [-9.714, 3.316, 18.803], [-1.861, 0.535, 18.748], [-5.8, 4.214, 19.172], [-13.608, 1.47, 19.199], [-9.388, 0.469, 19.602], [-1.536, 3.241, 19.552], [-4.16, 2.442, 19.515], [-11.986, 5.232, 19.595], [-7.776, 4.218, 19.959], [0.076, 1.468, 19.947], [-3.83, 5.14, 20.306], [-11.671, 2.395, 20.402], [-6.401, 0.502, 20.468], [-14.244, 3.325, 20.479], [-2.484, 1.431, 20.85], [-10.318, 4.234, 20.962], [-6.093, 3.206, 21.247], [-13.935, 0.478, 21.282], [-0.867, 5.207, 21.235], [-8.718, 2.447, 21.323]]}}], "notes_on_the_results": {"notes": ["the search could add or remove atoms at the chemical potentials given, as if from a reservoir, and the interface energy includes what that gained; had the two crystals been their only source, with pure elements left over, the same cells would give 1.58 J/m², or less if those elements reacted in turn"]}, "run_times": ["structure search with the learned potential PET-MAD, 9 runs (149 to 266 atoms): 707 to 1,594 s each on 16 vCPUs (AMD EPYC, Intel Xeon).", "r²SCAN relaxation in our DFT code (266 atoms): 431 s on 60 vCPUs (AMD EPYC).", "r²SCAN single point in our DFT code (266 atoms): 1,465 s on 60 vCPUs (Intel Xeon).", "r²SCAN relaxation in our DFT code, 2 runs (149 to 189 atoms): 224 to 349 s each on 16 vCPUs (AMD EPYC).", "r²SCAN single point in our DFT code (149 atoms): 174 s on 16 vCPUs (AMD EPYC).", "r²SCAN single point in our DFT code (189 atoms): 166 s on 60 vCPUs (AMD EPYC)."]}